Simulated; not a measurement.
{"formula": "Y2RuAg", "space_group": "Fm-3m", "property": "orbital make-up of the electronic states", "method": {"name": "r²SCAN, with Löwdin's projections of the states", "program": "our DFT code", "known_error": "In our tests on 61 crystals, our DFT code and VASP agreed within 0.05 eV on a centre and 1 point on a share nine times in ten, but another choice of orbitals often changes a share by 10 to 60% of itself, and typically moves a centre by 0.1 eV, or by 0.3 for an early metal's d and 0.7 for a metal's p."}, "notes": ["Our DFT code projects the states on free atoms' orbitals, made orthogonal by Löwdin's method, and our own script averages over energy, so counts and shares are approximate.", "A shell's centre is the mean energy of the middle 80% of its filled states, over all its element's atoms, and its marks are the means around their 10% and 90% points. Its count includes its share of the bonds, so a formally empty shell has one too.", "Energies are from the Fermi level, and states are counted down to −12 eV, or −17 for Y 4d. A shell may have gaps between its marks, so its centre is a mean and needn't be a level. Weight in a distant band can pull a mark far out, and the centre too.", "Densities of states are of both spins, and are converged to about 5%, except beside narrow peaks and in dips. Those at the Fermi level are averaged over about 0.1 eV, so beside a steep edge they take in its tail.", "The rest of the states lies in shells that aren't named, such as most elements' outer s, or in no orbital, as between the atoms. Most metals' empty p shells aren't projected on, so their neighbours' counts and shares take in part of that weight.", "The d shell of Y is wide enough to take in part of the neighbours' states, so its weight in the filled states and at the Fermi level can be too high."], "values": {"filled_shells": {"Y 4d": {"electrons_per_atom": 2.1, "centre_eV": -1.99, "lower_mark_eV": -4.7, "upper_mark_eV": -0.5}, "Ru 4d": {"electrons_per_atom": 7.6, "centre_eV": -1.65, "lower_mark_eV": -2.5, "upper_mark_eV": -1.1}, "Ag 4d": {"electrons_per_atom": 9.7, "centre_eV": -5.51, "lower_mark_eV": -5.6, "upper_mark_eV": -5.2}}, "states_at_the_fermi_level_per_eV_per_atom": 0.54, "mean_states_per_eV_per_atom_in_ranges_from_the_fermi_level": {"−1.5 to 0 eV": 0.67, "−0.3 to 0 eV": 0.5, "0 to 0.3 eV": 0.61, "0 to 1.5 eV": 0.64}, "shares_at_the_fermi_level_percent": {"Y 4d": 52, "Ru 4d": 20, "Ag 4d": 3, "the rest": 26}, "states_at_the_fermi_level_per_eV_per_atom_of_its_element": {"Y 4d": 0.56, "Ru 4d": 0.42, "Ag 4d": 0.062}}, "structure": {"cell": {"a": 6.995}, "sites": [["Y", "8c", 0.25, 0.25, 0.25], ["Ru", "4a", 0, 0, 0], ["Ag", "4b", 0.5, 0.5, 0.5]], "relaxed_in": "r²SCAN", "starting_structure": "a calculated one from the Open Quantum Materials Database"}, "ground_state": {"method": "r²SCAN", "program": "our DFT code", "energy_above_hull_meV_per_atom": 58, "magnetic_order": "none"}, "notes_on_the_results": {"notes": ["Within 1.5 eV of the Fermi level the density of states, per eV and atom and averaged over about 0.1 eV, is highest (3.58) at the lower end of that range. Within 1.5 eV of the Fermi level it is lowest (0.20) at −0.50 eV.", "The remaining notes are on the crystal's structure and ground state.", "The crystal lies 58 meV per atom above another structure of this formula, one from OQMD in space group P4/mmm."]}, "run_times": {"this_property": ["Our DFT code, r²SCAN single point with density of states (4 atoms, 9×9×9 k-mesh, 16×16×16 k-mesh for the density of states): 15 s on 4 vCPUs (Intel Xeon)."]}}